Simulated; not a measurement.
{"formula": "Li2SnSe3", "space_group": "Cc", "property": "infrared spectrum", "method": {"name": "r²SCAN+rVV10, from the harmonic vibrations at Γ and the Born charges, with the response to a field in r²SCAN", "program": "dft", "known_error": "In our tests of r²SCAN on 200 measured infrared and Raman lines of 41 crystals, half of the frequencies were within 1.6% and nine in ten within 7%, soft ones worst, but no intensity was compared with a measurement."}, "notes": ["By symmetry, the optical modes are 16A′ + 17A″, seen in both Raman and infrared spectra.", "Only a few kinds of bond are examined in naming a mode's motion, so it may also stretch others.", "The lines are at their harmonic, transverse frequencies. Stability away from Γ wasn't calculated. Intensities are areas, averaged over directions and for a mole of the formula as it's written. A relative one has the largest as 100. Brackets give the direction of the field that is absorbed. Only the main shares of the kinetic energy are given.", "The values leave out spin–orbit coupling.", "The remaining notes are on the crystal's structure and ground state.", "The gap in r²SCAN+rVV10 is typically 20 to 30% too narrow, by our tests."], "caution": "Some of these results are doubtful; see the notes after them.", "structure": {"cell": {"a": 12.522, "b": 7.21, "c": 7.826, "beta": 120.98}, "sites": [["Li", "4a", 0, 0.0658, 0], ["Li", "4a", 0.1739, 0.4123, 0.5264], ["Sn", "4a", 0.3172, 0.0852, -0.0068], ["Se", "4a", 0.1235, 0.0972, 0.3746], ["Se", "4a", 0.2921, 0.4174, 0.897], ["Se", "4a", 0.4575, 0.0797, 0.3828]], "relaxed_in": "r²SCAN+rVV10", "starting_structure": "a measured one from the Crystallography Open Database"}, "values": {"infrared_active_lines": 33, "strongest_line_cm-1": 357, "its_intensity_km_per_mol": 167, "total_intensity_km_per_mol": 1474, "highest_polar_longitudinal_frequency_cm-1": 398, "lines": [{"frequency_cm-1": 43, "symmetry": "A′ (⊥ b)", "relative_intensity": 0, "raman_active": true, "kinetic_energy": "Se 75%, Sn 20%"}, {"frequency_cm-1": 44, "symmetry": "A″ (∥ b)", "relative_intensity": 0, "raman_active": true, "kinetic_energy": "Se 69%, Sn 27%"}, {"frequency_cm-1": 51, "symmetry": "A″ (∥ b)", "relative_intensity": 0, "raman_active": true, "kinetic_energy": "Se 83%"}, {"frequency_cm-1": 58, "symmetry": "A′ (⊥ b)", "relative_intensity": 0, "raman_active": true, "kinetic_energy": "Se 82%"}, {"frequency_cm-1": 64, "symmetry": "A′ (⊥ b)", "relative_intensity": 10, "raman_active": true, "kinetic_energy": "Se 67%, Sn 29%"}, {"frequency_cm-1": 69, "symmetry": "A″ (∥ b)", "relative_intensity": 0, "raman_active": true, "kinetic_energy": "Se 62%, Sn 33%"}, {"frequency_cm-1": 89, "symmetry": "A′ (⊥ b)", "relative_intensity": 0, "raman_active": true, "kinetic_energy": "Se 76%, Sn 19%"}, {"frequency_cm-1": 93, "symmetry": "A′ (⊥ b)", "relative_intensity": 4, "raman_active": true, "kinetic_energy": "Se 76%, Sn 19%"}, {"frequency_cm-1": 99, "symmetry": "A″ (∥ b)", "relative_intensity": 2, "raman_active": true, "kinetic_energy": "Se 79%"}, {"frequency_cm-1": 102, "symmetry": "A″ (∥ b)", "relative_intensity": 2, "raman_active": true, "kinetic_energy": "Se 70%, Sn 26%"}, {"frequency_cm-1": 110, "symmetry": "A″ (∥ b)", "relative_intensity": 0, "raman_active": true, "kinetic_energy": "Se 93%"}, {"frequency_cm-1": 114, "symmetry": "A′ (⊥ b)", "relative_intensity": 3, "raman_active": true, "kinetic_energy": "Se 94%"}, {"frequency_cm-1": 141, "symmetry": "A″ (∥ b)", "relative_intensity": 0, "raman_active": true, "kinetic_energy": "Se 86%"}, {"frequency_cm-1": 187, "symmetry": "A′ (⊥ b)", "relative_intensity": 31, "raman_active": true, "kinetic_energy": "Se 84%, Sn 15%", "motion": "stretches Sn–Se"}, {"frequency_cm-1": 190, "symmetry": "A″ (∥ b)", "relative_intensity": 3, "raman_active": true, "kinetic_energy": "Se 95%", "motion": "stretches Sn–Se"}, {"frequency_cm-1": 191, "symmetry": "A′ (⊥ b)", "relative_intensity": 68, "raman_active": true, "kinetic_energy": "Se 76%, Sn 24%", "motion": "stretches Sn–Se"}, {"frequency_cm-1": 201, "symmetry": "A″ (∥ b)", "relative_intensity": 4, "raman_active": true, "kinetic_energy": "Se 52%, Sn 48%", "motion": "stretches Sn–Se"}, {"frequency_cm-1": 229, "symmetry": "A″ (∥ b)", "relative_intensity": 12, "raman_active": true, "kinetic_energy": "Se 65%, Sn 35%", "motion": "stretches Sn–Se"}, {"frequency_cm-1": 242, "symmetry": "A′ (⊥ b)", "relative_intensity": 54, "raman_active": true, "kinetic_energy": "Se 58%, Sn 40%", "motion": "stretches Sn–Se"}, {"frequency_cm-1": 263, "symmetry": "A′ (⊥ b)", "relative_intensity": 26, "raman_active": true, "kinetic_energy": "Se 42%, Sn 37%, Li 20%", "motion": "stretches Sn–Se"}, {"frequency_cm-1": 263, "symmetry": "A″ (∥ b)", "relative_intensity": 75, "raman_active": true, "kinetic_energy": "Se 52%, Sn 46%", "motion": "stretches Sn–Se"}, {"frequency_cm-1": 267, "symmetry": "A′ (⊥ b)", "relative_intensity": 15, "raman_active": true, "kinetic_energy": "Li 71%", "motion": "stretches Li–Se"}, {"frequency_cm-1": 270, "symmetry": "A″ (∥ b)", "relative_intensity": 60, "raman_active": true, "kinetic_energy": "Li 92%", "motion": "stretches Li–Se"}, {"frequency_cm-1": 290, "symmetry": "A″ (∥ b)", "relative_intensity": 8, "raman_active": true, "kinetic_energy": "Li 93%", "motion": "stretches Li–Se"}, {"frequency_cm-1": 292, "symmetry": "A′ (⊥ b)", "relative_intensity": 99, "raman_active": true, "kinetic_energy": "Li 95%", "motion": "stretches Li–Se"}, {"frequency_cm-1": 336, "symmetry": "A″ (∥ b)", "relative_intensity": 20, "raman_active": true, "kinetic_energy": "Li 93%", "motion": "stretches Li–Se"}, {"frequency_cm-1": 341, "symmetry": "A′ (⊥ b)", "relative_intensity": 85, "raman_active": true, "kinetic_energy": "Li 93%", "motion": "stretches Li–Se"}, {"frequency_cm-1": 350, "symmetry": "A′ (⊥ b)", "relative_intensity": 35, "raman_active": true, "kinetic_energy": "Li 94%", "motion": "stretches Li–Se"}, {"frequency_cm-1": 357, "symmetry": "A″ (∥ b)", "relative_intensity": 100, "raman_active": true, "kinetic_energy": "Li 94%", "motion": "stretches Li–Se"}, {"frequency_cm-1": 362, "symmetry": "A′ (⊥ b)", "relative_intensity": 96, "raman_active": true, "kinetic_energy": "Li 94%", "motion": "stretches Li–Se"}, {"frequency_cm-1": 368, "symmetry": "A″ (∥ b)", "relative_intensity": 0, "raman_active": true, "kinetic_energy": "Li 96%", "motion": "stretches Li–Se"}, {"frequency_cm-1": 384, "symmetry": "A′ (⊥ b)", "relative_intensity": 69, "raman_active": true, "kinetic_energy": "Li 94%", "motion": "stretches Li–Se"}, {"frequency_cm-1": 391, "symmetry": "A″ (∥ b)", "relative_intensity": 1, "raman_active": true, "kinetic_energy": "Li 96%", "motion": "stretches Li–Se"}]}, "ground_state": {"method": "r²SCAN+rVV10", "program": "dft", "energy_above_hull_meV_per_atom": 0, "magnetic_order": "none"}, "notes_on_the_results": {"notes": ["The second strongest line, at 292 cm⁻¹, is 99% as strong as the strongest, so a small error could make them change places.", "The Born charges, as means over directions and each element's atoms, are 1.03 for Li, 2.86 for Sn and −1.64 for Se. A line's dipole needn't follow from the mean Born charges, since their principal values run from 2.30 to 3.53 for Sn and from −2.57 to −1.19 for Se."]}, "run_times": {"this_property": ["r²SCAN+rVV10 finite-difference Γ-point phonons with their ground state (12 atoms, 48 k-points): 1.7 min on 16 vCPUs (AMD EPYC).", "r²SCAN DFPT permittivity and Born charges with their ground state (12 atoms, 48 k-points, further k-points of its own for the field's response): 75 s on 16 vCPUs (AMD EPYC).", "Together these used 47 vCPU-minutes."]}}